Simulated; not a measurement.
{"formula": "Cu3Sn", "space_group": "Pmmn", "property": "dilute substitutional solute", "of": {"solute": "Sc"}, "method": {"name": "r²SCAN supercell, relaxed in a fixed cell and corrected for its strain", "program": "dft", "known_error": "In pure non-magnetic metals, plain r²SCAN missed 22 measured heats of solution by 0.13 eV on average and up to 0.5, 32 changes of volume by 0.6 Å³ and up to 3.8, with transition metals' the worst, and 18 bindings with a vacancy by 0.07 eV and up to 0.2, and all three heats at saturation were 0.3 to 0.7 eV too high; no compound was checked."}, "notes": ["One atom of Sc took the place of one of Sn or Cu in a supercell of 64 atoms that repeats every 10.2 Å, and the atoms were relaxed in the fixed cell. Each of three unlike sites was calculated.", "An element's sites are numbered in the order in which the structure lists them.", "The values leave out spin–orbit coupling.", "The remaining notes are on the crystal's structure and ground state.", "r²SCAN puts grey tin, the reference for Sn, about 0.1 eV per atom too far below white tin, the metal (against the real difference in Mehl et al., arXiv:2010.07168). So a metal's formation energy can be about 0.1 eV too high for each Sn atom, as our fit to measured intermetallics also finds, with a wide scatter. That changes its energy above the hull only where elemental Sn is a competing phase."], "caution": "The crystal's structure or ground state is in some doubt; see the notes after the results.", "values": {"replaces": "Sn", "heat_of_solution_from_its_element_eV": -0.68, "chemical_potential_of_the_replaced_atom_for_that_heat_from_its_element_eV": 0.0, "heat_of_solution_at_saturation_eV": 1.14, "change_of_volume_Å3_per_solute_atom": -0.3}, "structure": {"origin_choice": 2, "cell": {"a": 4.288, "b": 5.46, "c": 4.792}, "sites": [["Cu", "2a", 0.25, 0.25, 0.201], ["Cu", "4e", 0.25, 0.503, 0.6553], ["Sn", "2b", 0.25, 0.75, 0.1578]], "relaxed_in": "r²SCAN", "starting_structure": "a calculated one from the Materials Project"}, "ground_state": {"method": "r²SCAN", "program": "dft", "energy_above_hull_meV_per_atom": 32, "magnetic_order": "none"}, "notes_on_the_results": {"notes": ["Its heat of solution on Sn is −0.68 eV, counted from hcp Sc (space group P6_3/mmc, ferromagnetic in r²SCAN, unlike the real metal; the moments lower that metal by about 40 meV per Sc atom), so dissolving it gives off heat. By these energies the host lies above a mixture of other phases, and so can't grow in equilibrium. The conditions that those would set stand in for its growth, with a chemical potential, counted from the element at 0 K, of 0.00 eV for Sn. The heat would be −0.47 eV on Cu2 and −0.46 eV on Cu1. At saturation the heat on Sn is 1.14 eV, with chemical potentials, counted from the elements at 0 K, of −1.82 eV for Sc and 0.00 eV for Sn, in equilibrium with elemental Cu, elemental Sn and solid ScCuSn (structure by analogy). That heat depends on how stable solid ScCuSn really is, for which only a predicted structure was used. The higher the heat at saturation, the less dissolves. The host lies 32 meV per atom above its competing phases of other formulas, and is taken as level with them for the chemical potentials, which is a convention: setting them by the host and some of those phases could move a heat by many times that much.", "With the Sc on Sn, relaxing moves the nearest atoms: 12 Cu by between 0.03 Å inwards and 0.08 Å outwards. The Sc ends 0.08 Å off the site, and as nearest neighbours has 12 Cu at 2.74 to 2.78 Å. By the cell's stress and the host's bulk modulus, each atom of Sc would shrink the crystal by 0.3 Å³, or 2% of a mean atom's volume. The Sc has next to no moment.", "On Cu2 the Sc would change the volume by +11.6 Å³, and has 8 Cu at 2.69 to 2.95 Å and 4 Sn at 2.84 to 2.87 Å. On Cu1 it would change the volume by +12.2 Å³, and has 8 Cu at 2.69 to 2.98 Å and 4 Sn at 2.88 Å.", "No site between the atoms was calculated. Each cell was relaxed again after the Sc had been pushed 0.3 Å off its place, so that no symmetry could hold it. That gained no more than 0.02 eV. A lower form may still have been missed. Zero-point motion and the entropy of vibrations are left out.", "The remaining notes are on the crystal's structure and ground state.", "Another structure of this formula, one from the Materials Project in space group P6_3/mmc, lies 5 meV per atom below the crystal."]}, "run_times": {"this_property": ["Choice of a supercell: 2 s on 16 vCPUs (Intel Xeon).", "r²SCAN single point (8 atoms, 1,512 k-points): 27 s on 4 vCPUs (Intel Xeon 6975P-C).", "r²SCAN single point, 8 runs: from 12 s (8 atoms, 1,512 k-points) to 4.4 min (64 atoms, 189 k-points) on 16 vCPUs (AMD EPYC), summing to 17 min.", "r²SCAN relaxation in a fixed cell, 9 runs (64 atoms, 3×3×3 k-mesh): from 56 s (4 steps) to 2.7 min (5 steps) on 16 vCPUs, summing to 15 min.", "Together these used 8.6 vCPU-hours.", "Its runs, timed or not, include those on the perfect crystal, but not any shared ones behind its elements' energies and its competing phases."]}}